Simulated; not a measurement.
{"formula": "Nd2CuO4", "space_group": "Cmce", "property": "dielectric response", "method": {"name": "r²SCAN finite displacements for the vibrations and the Born charges, by forces and Berry phases, and HSE06 perturbation theory for the electronic permittivity, at 0 K, in its magnetic order", "program": "our DFT code", "known_error": "In our tests of this method on magnetic insulators in which HSE06 gave a value, most of them with a U, the electronic permittivity was typically 5% from the measured one (12 crystals, whose mean errors reached 10%), and the static one typically 7% (15, many measured at room temperature, whose mean errors reached 21%), but no tested crystal had 4f in the core."}, "notes": ["Perturbation theory here doesn't take r²SCAN with spin, so the electronic permittivity is HSE06's, on the same structure.", "The indices and the reflectance, at normal incidence, hold well below the gap and above the vibrations, and the polarisability is by Clausius and Mossotti's relation. A single permittivity is a mean over directions, and the single index and the reflectance follow from the mean electronic permittivity. The principal indices are listed lowest first, and the birefringence is their spread.", "Tensors have x along a and y in the plane of a and b, and a Born tensor is that of the atom at its site's listed position, with a row for each direction of the field. An element's sites are numbered in the structure's order.", "The listed frequencies are harmonic, at Γ and transverse, with each degenerate set given once. Stability away from Γ wasn't calculated.", "The remaining notes are on the crystal's structure and ground state.", "A real form can lie above another if it is made at high pressure or temperature. DFT can also misrank two forms, as r²SCAN puts rutile above anatase, and hcp Co above bcc.", "Nd is calculated as trivalent, with its 4f electrons held in the core, so their moment and levels are left out. Its PAW file is pslibrary's, regenerated with an added f projector that was set by agreement with VASP.", "r²SCAN can choose the wrong magnetic order, or give one to a crystal that really has none."], "caution": "Some of these results are doubtful; see the notes after them.", "structure": {"cell": {"a": 5.225, "b": 12.812, "c": 5.473}, "sites": [["Nd", "8f", 0, 0.1385, 0.4849], ["Cu", "4a", 0, 0, 0], ["O", "8e", 0.25, 0.4856, 0.25], ["O", "8f", 0, 0.1854, 0.0636]], "relaxed_in": "r²SCAN", "starting_structure": "a calculated one from the Materials Project"}, "values": {"static_permittivity": null, "electronic_permittivity": 4.7, "ionic_permittivity": null, "refractive_index": 2.17, "principal_refractive_indices": [2.15, 2.151, 2.205], "birefringence": 0.055, "reflectance_below_the_gap": 0.136, "electronic_polarisability_Å3_per_formula_unit": 12.1, "static_permittivity_tensor": null, "electronic_permittivity_tensor": [[4.62, 0, 0], [0, 4.63, 0], [0, 0, 4.86]], "born_charges_e": [{"site": "Nd", "mean": 4.02, "tensor": [[3.61, 0, 0], [0, 4.56, -0.23], [0, -0.09, 3.9]]}, {"site": "Cu", "mean": 1.85, "tensor": [[1.8, 0, 0], [0, 1.47, 0.02], [0, -0.15, 2.29]]}, {"site": "O1", "mean": -2.3, "tensor": [[-2.17, 0, 0.31], [0, -2.21, 0], [0.24, 0, -2.52]]}, {"site": "O2", "mean": -2.65, "tensor": [[-2.34, 0, 0], [0, -3.08, 0.45], [0, 0.4, -2.52]]}], "infrared_active_frequencies_cm-1": [23, 111, 145, 155, 163, 164, 171, 244, 262, 336, 339, 373, 393, 422, 508, 669, 689], "permittivity_that_each_adds": null, "other_optical_frequencies_cm-1": [57, 85, 98, 112, 136, 150, 153, 164, 193, 214, 217, 257, 258, 293, 321, 327, 333, 410, 457, 503, 509, 670], "highest_polar_longitudinal_frequency_cm-1": 736}, "measured": ["Measured on Nd2CuO4 (tetragonal T' structure, I4/mmm): highest zone-centre phonon 511 cm⁻¹ (single crystal, infrared reflectivity).", "Measured on Nd2CuO4 (I4/mmm): highest zone-centre phonon 510 cm⁻¹ (single crystal, 300 K, infrared reflectance)."], "ground_state": {"method": "r²SCAN", "program": "our DFT code", "energy_above_hull_meV_per_atom": 48, "magnetic_order_without_4f_moments": "antiferromagnetic"}, "notes_on_the_results": {"notes": ["The static permittivity is too unsure to count as a result. A polar vibration, at 23 cm⁻¹, is too near zero to tell whether the crystal would distort, since for such a vibration a real frequency under 37 cm⁻¹ can't be told from an imaginary one. As calculated, the static permittivity would be 778 along a, 21.6 along b and 17.3 along c, with a mean of 272. The polar vibrations' mean frequency, weighted by what each adds and taken over inverse squares, is only roughly 23 cm⁻¹.", "The lowest optical vibration's kinetic energy is 92% O, and the highest one's 88% O and 12% Cu.", "Where the gap without exact exchange is narrow or closed, as it is here, HSE06's electronic permittivity can be far off.", "Whether it has a gap depends on its magnetic state, since it is a metal in at least one other that was tried.", "The structure's symmetry forbids piezoelectricity.", "For comparison, the crystal was relaxed again and calculated wholly in PBEsol, with a U of 7 eV on Cu. Its volume there is 0.9% smaller. Its gap on the k-mesh is then 1.42 eV. That gives a mean electronic permittivity of 6.03 and no firm static one, with the lowest vibration at 57i cm⁻¹. That relaxation, and any run in PBEsol with phonons or Berry phases, count in this record's times, but not in its values.", "The remaining notes are on the crystal's structure and ground state.", "The crystal lies 48 meV per atom above another structure of this formula, a measured one (COD 2101454) in space group I4/mmm.", "Without a U, the gap in r²SCAN of a compound with moments on an open d shell can be several times too narrow."]}, "run_times": {"this_property": ["Our DFT code, r²SCAN finite-difference Γ-point phonons with their ground state, 2 runs (14 atoms, spin-polarised): 14 min (480 k-points) and 16 min (120 k-points) on 16 vCPUs.", "Our DFT code, r²SCAN single point with Berry-phase polarisation, 14 runs (14 atoms, 7×7×7 k-mesh, spin-polarised): 18 s to 2.1 min each on 16 vCPUs, summing to 16 min.", "Our DFT code, HSE06 single point (14 atoms, 48 k-points, spin-polarised): 3.9 min on 16 vCPUs (Intel Xeon).", "Our DFT code, HSE06 DFPT permittivity and Born charges with their ground state (14 atoms, 48 k-points, spin-polarised): 18 min on 32 vCPUs (Intel Xeon).", "Our DFT code, PBEsol+U single point, 4 runs (14 atoms, spin-polarised): from 17 s (36 k-points, light settings) to 40 s (75 k-points) on 4 vCPUs (Intel Xeon), summing to 1.9 min.", "Our DFT code, PBEsol+U single point (14 atoms, 200 k-points, spin-polarised): 16 s on 16 vCPUs (Intel Xeon).", "Our DFT code, PBEsol+U search for the lowest filling of the orbitals, 2 runs (14 atoms, 3×3×3 k-mesh, spin-polarised, light settings): 9 to 14 s each on 4 vCPUs (Intel Xeon).", "Our DFT code, PBEsol+U relaxation (14 atoms, 75 k-points, spin-polarised, 7 steps): 51 s on 16 vCPUs (Intel Xeon).", "Our DFT code, PBEsol+U single point with band energies, 2 runs (14 atoms, 200 k-points, spin-polarised): 17 s (bands at 27 k-points) and 29 s (bands at 88 k-points) on 16 vCPUs (Intel Xeon).", "Our DFT code, PBEsol+U DFPT Γ-point phonons, permittivity and Born charges with their ground state (14 atoms, 96 k-points, 8×8×8 k-mesh for the field's response in a reduced basis, spin-polarised): 7.8 min on 32 vCPUs (Intel Xeon).", "Together these used 28 vCPU-hours."]}}